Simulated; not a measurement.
{"formula": "SrCu2(BO3)2", "space_group": "I4/mcm", "property": "a calculation that gave no result", "of": {"calculation": "magnetocrystalline anisotropy", "settings": {"functional": "r2SCAN", "self-consistent": true}}, "method": {"name": "magnetocrystalline anisotropy, for the crystal as relaxed in r²SCAN+U (U = 3 eV on Cu)", "program": "dft"}, "notes": ["The remaining notes are on the crystal's structure and ground state.", "In our tests on ten oxides and oxychlorides of divalent Cu, the gap in r²SCAN with a U missed measured ones by 0.4 eV on average, and was from 1.0 too narrow to 0.4 too wide.", "r²SCAN+U can choose the wrong magnetic order, or give one to a crystal that really has none."], "structure": {"cell": {"a": 9.03, "c": 6.627}, "sites": [["Sr", "4a", 0, 0, 0.25], ["Cu", "8h", 0.1142, 0.6142, 0], ["B", "8h", 0.2954, 0.7954, 0], ["O", "8h", 0.402, 0.902, 0], ["O", "16k", 0.1459, 0.8274, 0]], "relaxed_in": "r²SCAN+U (U = 3 eV on Cu)", "starting_structure": "a measured one from the Crystallography Open Database"}, "ground_state": {"method": "r²SCAN+U", "program": "dft", "energy_above_hull_meV_per_atom": 25, "magnetic_order": "antiferromagnetic"}, "notes_on_the_results": {"notes": ["The anisotropy is not settled, since in a self-consistent run the spins cant by 36°, so that the order is no longer collinear. The finest k-mesh has 45 points, with a smearing of 0.05 eV."]}, "run_times": {"this_calculation": ["r²SCAN single point with force-theorem magnetic anisotropy, stopped by an error (22 atoms, 45 k-points, spin-polarised): 42 s on 16 vCPUs (AMD EPYC).", "r²SCAN single point (22 atoms, 45 k-points, spin-polarised): 47 s on 4 vCPUs (AMD EPYC).", "pymatgen, Ewald sums of magnetic dipoles: 1 s on 4 vCPUs (Intel Xeon).", "r²SCAN+SOC single point, 4 runs (22 atoms, 45 k-points): 60 s to 12 min each on 16 vCPUs (AMD EPYC), summing to 16 min.", "Together these used 4.5 vCPU-hours."]}}